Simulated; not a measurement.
{"fragment": "CHCHCHCH", "formula": "C4H4", "face": "hexagonal MoSi₂(10-11)", "about": "Part of a network of reactions for the thermal atomic layer deposition of MoSi2 on itself. The slab was cut from the crystal at rev-vdW-DF2's lattice (a = 4.612, c = 6.600 Å), and is 6.8 Å thick, with its lowest 45% of atoms held and Si outermost. In rev-vdW-DF2 it had the lowest surface energy, by only 0.7%, of 24 endings of 6 low-index faces that aren't polar, each in its smallest cell, at chemical potentials midway between those of the film's equilibria with its two neighbouring solids. In rev-vdW-DF2's tests of this slab with Cl, CO and an adatom, a finer k-mesh than the energies' moved an energy of adsorption by up to 0.02 eV (1.5%), a wider cell (where the site was the same) by 0.02 eV (1.3%), and more held layers by 0.03 eV (2.0%), where the percentages are of those energies' mean size. The solid MoSi2 of a cycle's reactions is the usual form, against which this one's static energy is +0.028 eV an atom in rev-vdW-DF2. The film is taken to be this form of the crystal, though it may grow in another, or be amorphous.", "method": "Plane-wave PAW DFT. rev-vdW-DF2 made the structures and vibrations, from starts that learned potentials proposed, and r²SCAN+rVV10, optB88-vdW and RPBE are single points on those structures. optB88-vdW is close kin to rev-vdW-DF2, so their agreement shows little, and RPBE has no dispersion, so it binds large fragments too weakly. A star marks what is adsorbed. Each fragment is alone in its cell on a clean face, where a film that grows is crowded and rough. Energies are electronic, with no zero-point energy unless they say so. The slab is Mo18Si42, with its lowest 27 atoms held, in a cell of 1.07 nm² by 22.5 Å, with a dipole correction. Its k-mesh is 2×2 shifted for structures and 3×3 for energies, which are extrapolated from a Gaussian smearing of 0.2 eV. Each energy had a search for lower electronic states. rev-vdW-DF2's also tested for a magnet, and the other methods have spin only where it found one. Free molecules and solids were relaxed in rev-vdW-DF2 too, in cells and meshes of their own, and each method has one cutoff for them and the slab. Atoms count as bonded within 1.22 times the sum of their covalent radii plus 0.1 Å, and hollows of different stacking aren't told apart. Wavenumbers are with the slab held still, so by the reduced mass the stretch of a bond to one of its atoms is too low, by up to about half where that atom is much the lighter.", "search": "The learned potential PET-MAD relaxed 112 starts, which were made by docking it at random sites. It then tried 64 changes to the lowest. Another learned potential relaxed 144 more starts. DFT relaxed 5 of the proposed structures.", "known_errors": ["Against 9 binding energies of H, O and small molecules on Ru, Rh and Ir, derived from measurements, the mean absolute error was 0.33 eV (29% of the mean size) in rev-vdW-DF2, 0.49 (43%) in r²SCAN+rVV10, 0.33 (29%) in optB88-vdW and 0.29 (25%) in RPBE. In rev-vdW-DF2, all of them were too strong. RPBE's error is mostly that of NH₃ and two alkanes, which it binds too weakly or not at all. In rev-vdW-DF2, 7 differences between them of over 0.2 eV (0.61 on average) were 25% off, and 100% had the right sign. So rev-vdW-DF2 missed our pass mark (0.2 eV and 25%, with differences under 50% off and 85% right in sign). Trends between faces are barely tested. No measured case had a halogen, a precursor or a large ligand, or was on Mo or a compound.", "A random 75 early fragments were searched again, about three times as hard and from another seed. In rev-vdW-DF2 that found a state over 0.1 eV lower (3% of a mean formation energy) in 6 of them, by at most 0.8 eV. The larger ones among them had had about 50 to 65 starts on PET-MAD, where later ones have 112."], "first_starts_that_became_something_else_on_PET-MAD": {"CHCHCCH* + H*": 2, "cyclo[CH(CH)CHCH]*": 1}, "formation_energy_eV": {"reaction": "4 CH4(g) → CHCHCHCH* + 6 H2(g)", "rev-vdW-DF2": 3.78, "r²SCAN+rVV10": 4.15, "optB88-vdW": 3.84, "RPBE": 5.25, "range": "1.47 eV, 35% of their mean size (0.37 eV without RPBE)", "signs": "agree"}, "in_rev-vdW-DF2": {"bonded": "C to 1 Mo and 1 Si; C to 1 Mo; C to 1 Si; C to 2 Si", "bonds_to_the_slab_Å": {"C1–Si(s)": [1.86], "C1–Mo(s)": [2.39], "C3–Mo(s)": [2.46], "C5–Si(s)": [2.05], "C7–Si(s)": [1.88, 1.97]}, "own_bonds_Å": {"C1–H2": 1.1, "C1–C3": 1.4, "C3–H4": 1.1, "C3–C5": 1.5, "C5–H6": 1.11, "C5–C7": 1.52, "C7–H8": 1.1}, "bader_charge_e": -2.56, "bader_charges_e": {"C1": -0.87, "H2": 0.04, "C3": -0.13, "H4": 0.03, "C5": -0.44, "H6": 0.02, "C7": -1.25, "H8": 0.04}, "work_function_eV": {"clean": 5.07, "with_it": 4.46}, "d_band_centre_of_the_bonded_atoms_when_clean_eV": -0.1, "largest_move_of_a_slab_atom_Å": 0.51, "wavenumbers_cm-1": "222 273 306 404 438 501 586 605 659 749 821 878 942 950 986 1099 1157 1187 1289 1404 2886 2971 2991 3010", "poses_and_their_eV_above_it_on_the_structures_mesh": [["C to 1 Mo and 1 Si; C to 1 Mo; C to 1 Si; C to 2 Si", 0.0], ["C to 2 Si; C to 1 Mo and 1 Si (×2); C to 1 Mo", 0.05], ["C to 1 Mo and 1 Si; C to 2 Si", 0.27], ["C to 1 Mo and 1 Si; C to 2 Si", 0.47], ["C to 1 Mo and 2 Si; C to 2 Si", 0.79]], "structure_Å": "C1 0.00 0.00 0.81; H2 0.61 -0.83 1.19; C3 0.40 1.28 1.20; H4 1.27 1.34 1.88; C5 -0.38 2.55 1.06; H6 -1.24 2.63 1.75; C7 0.58 3.72 1.18; H8 0.82 4.04 2.20; Mo(s) 0.96 0.94 -1.17; Si(s) -1.64 -0.50 0.08; Si(s) -1.02 2.64 -0.88; Si(s) 0.11 5.01 -0.10; Si(s) 2.05 3.15 -0.01"}, "run_times": ["a search for a fragment's poses with the learned potential PET-MAD (68 atoms): 354 s on 16 vCPUs (AMD EPYC).", "relaxations with a learned potential, and not DFT (68 atoms): 20 s on one shared H100.", "rev-vdW-DF2 relaxation of a slab, 6 runs (60 to 68 atoms): 35 to 154 s each on 16 vCPUs (AMD EPYC, Intel Xeon).", "rev-vdW-DF2 single point on a slab, with a search for lower electronic states, 4 runs (60 to 68 atoms): 17 to 343 s each on 16 vCPUs (AMD EPYC, Intel Xeon).", "r²SCAN+rVV10 single point on a slab, with a search for lower electronic states, 2 runs (60 to 68 atoms): 61 to 104 s each on 16 vCPUs (AMD EPYC, Intel Xeon).", "optB88-vdW single point on a slab, with a search for lower electronic states, 2 runs (60 to 68 atoms): 70 to 101 s each on 16 vCPUs (Intel Xeon).", "RPBE single point on a slab, with a search for lower electronic states, 2 runs (60 to 68 atoms): 15 to 34 s each on 16 vCPUs (AMD EPYC, Intel Xeon).", "rev-vdW-DF2 force constants of an adsorbate by finite differences in the DFT code, 2 runs (68 atoms): 327 to 633 s each on 16 vCPUs (Intel Xeon)."]}